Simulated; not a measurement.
{"formula": "PdRh2S4", "space_group": "Fd-3m", "property": "relaxed structure and formation energy", "method": {"name": "r²SCAN", "program": "dft", "known_error": "On compounds other than oxides and halides in our tests, it missed measured formation enthalpies by 0.06 eV per atom and volumes by 1.6% on average. Its competing phases and elements may have used any of our builds. Put on one zero, their energies agreed within 0.13 meV per atom in nine of ten, but about one magnetic run in fifty ended in another state."}, "notes": ["A learned potential took the relaxation's first steps, and DFT finished it. No distortion of lower symmetry was looked for, except any that an order of spins or orbitals brings, so the crystal may be unstable against one.", "The hull is built from a list of measured and predicted phases of these elements, in the same method. Most of those were relaxed by a learned potential and then loosely by DFT, which in a few left the potential's cell as it was.", "In our tests the cohesive energies of 22 transition metals missed by 0.4 eV per atom on average, and a compound carries its elements' errors in proportion.", "The states at the Fermi level are averaged over about 0.1 eV.", "The formation energy is relative to fcc Pd (ferromagnetic in r²SCAN, unlike the real metal; the moments lower that metal by about 10 meV per Pd atom), fcc Rh and orthorhombic S₈.", "Our list of phases has no other structure of this formula, so none was compared."], "structure": {"origin_choice": 2, "cell": {"a": 9.906}, "sites": [["Pd", "8a", 0.125, 0.125, 0.125], ["Rh", "16d", 0.5, 0.5, 0.5], ["S", "32e", 0.2614, 0.2614, 0.2614]], "relaxed_in": "r²SCAN", "before_relaxation": {"source": "a calculated one, made by putting other elements into a structure from the Materials Project or the Crystallography Open Database and relaxing it with the learned potential PET-OMat", "space_group": "Fd-3m", "origin_choice": 2, "cell": {"a": 9.951}, "sites": [["Pd", "8a", 0.125, 0.125, 0.125], ["Rh", "16d", 0.5, 0.5, 0.5], ["S", "32e", 0.2616, 0.2616, 0.2616]]}}, "values": {"formation_energy_eV_per_atom": -0.534, "energy_above_hull_meV_per_atom": 46, "cohesive_energy_eV_per_atom": 4.36, "band_gap_eV": 0.0, "states_at_fermi_level_per_eV_per_atom": 0.63, "unenhanced_sommerfeld_coefficient_mJ_per_K2_per_mol_of_atoms": 1.49, "density_g_per_cm3": 6.02, "volume_Å3_per_atom": 17.36, "magnetic_order": "none", "dimensions_of_bonding": 3, "is_polar": false, "nearest_neighbours_Å": {"Pd–S": 2.34, "Rh–S": 2.37}, "neighbours": {"Pd": "4 S at 2.34 Å [PdS₄ tetrahedron]", "Rh": "6 S at 2.37 Å [RhS₆ octahedron, angles 84 to 96°]", "S": "1 Pd at 2.34 Å and 3 Rh at 2.37 Å"}, "shortest_distances_of_other_pairs_Å": {"Rh–Rh": 3.5}, "lowest_mixture_of_other_formulas": [{"formula": "Rh2S3", "space_group": "Pbcn", "share_of_atoms": 0.714, "formation_energy_eV_per_atom": -0.626, "structure_is_from": "the Materials Project"}, {"formula": "PdS", "space_group": "P4_2/m", "share_of_atoms": 0.286, "formation_energy_eV_per_atom": -0.467, "structure_is_from": "the Materials Project"}], "energy_above_that_mixture_meV_per_atom": 46}, "notes_on_the_results": {"notes": ["Through its 4 S, Pd shares corners with 12 Rh. Through its 6 S, Rh shares edges with 6 Rh, and corners with 6 Pd.", "The relaxed crystal is itself among the listed phases, one built by analogy with a form of NiRh₂S₄.", "No lower state came from starting with parallel or opposed spins."]}, "run_times": {"relaxation_and_ground_state": ["The learned potential PET-MAD, first guess at the structure, which DFT may not use (14 atoms): 12 s on 4 vCPUs (Intel Xeon).", "r²SCAN single point, 8 runs (14 atoms): from 6 s (128 k-points, light settings) to 15 s (5×5×5 k-mesh, spin-polarised, light settings) on 4 vCPUs (AMD EPYC), summing to 89 s.", "r²SCAN single point, 2 runs (28 atoms, 64 k-points, spin-polarised, light settings): 12 to 14 s each on 16 vCPUs (AMD EPYC).", "r²SCAN relaxation (14 atoms, 6×6×6 k-mesh, 5 steps): 6 s on 16 vCPUs (AMD EPYC).", "r²SCAN single point with band energies (14 atoms, 6×6×6 k-mesh, bands at 45 k-points): 20 s on 4 vCPUs (AMD EPYC).", "Together these used 17 vCPU-minutes."]}}